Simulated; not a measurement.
{"formula": "Co6GaAl5", "space_group": "Cmmm", "property": "magnetic moments under pressure", "method": {"name": "r²SCAN, from cells of slightly less and more volume with the shape and atoms relaxed, at 0 K", "program": "dft", "known_error": "In our tests of r²SCAN on three strongly magnetic metals, the net moment's fall with pressure was within 12% of the measured one in two of them, but three times too small in YFe₂, and in 29 crystals whose d ln m/d ln V was 1 or more, another meta-GGA found no magnetic order in half, and typically differed by a factor of two in the rest."}, "notes": ["The remaining notes are on the crystal's structure and ground state.", "r²SCAN can give a metal moments that are too large, or that the real one lacks, and can choose the wrong order."], "caution": "The crystal's structure or ground state is in some doubt; see the notes after the results.", "values": {"log_moment_slope_with_log_volume": 4.66, "hydrostatic_bulk_modulus_GPa": 175}, "structure": {"cell": {"a": 4.032, "b": 12.099, "c": 5.622}, "sites": [["Co", "4k", 0, 0, 0.2498], ["Co", "8n", 0, 0.3334, 0.2501], ["Ga", "2b", 0.5, 0, 0], ["Al", "2c", 0.5, 0, 0.5], ["Al", "4i", 0, 0.1678, 0], ["Al", "4j", 0, 0.1669, 0.5]], "relaxed_in": "r²SCAN", "starting_structure": "a calculated one from the Alexandria database"}, "ground_state": {"method": "r²SCAN", "program": "dft", "energy_above_hull_meV_per_atom": 0, "magnetic_order": "antiferromagnetic"}, "notes_on_the_results": {"notes": ["With 2% less and more volume (steps of 0.02 in ln V), and the shape and atoms relaxed, in the same magnetic order, the pressure changes by +3.67 and −3.31 GPa, which is a bulk modulus of 175 GPa. Each 1% of volume changes a by 0.35%, b by 0.35% and c by 0.30%.", "The integral of the spin density's size, which is 0.35 μB per atom, changes by −9.06% when squeezed and by +9.58% when stretched, so d ln m/d ln V is 4.66.", "The remaining notes are on the crystal's structure and ground state.", "In its magnetic order, a distortion strains the crystal by up to 1.5%, which is averaged out in the structure that is given."]}, "run_times": {"this_property": ["r²SCAN relaxation in a fixed cell, 7 runs (24 atoms, 336 k-points, spin-polarised): from 34 s (1 step) to 77 s (3 steps) on 16 vCPUs (AMD EPYC), summing to 6.3 min."]}}